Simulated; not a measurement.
{"formula": "Ti5TaC5", "space_group": "C2/m", "property": "surface energy and work function", "of": {"face": "(0 0 1)", "terminations": ["Ti, with TiC at 0.97 Å beneath it as cut", "TiC, with C at 0.96 Å beneath it as cut"]}, "method": {"name": "r²SCAN on a slab", "program": "dft", "known_error": "In our r²SCAN tests, work functions were 0.2 eV too low on average and up to 0.7 (37 faces of 16 crystals), and five elements' mean surface energies within 21% of measurement; compounds' are untested."}, "notes": ["The surface stress is rough: in our test on one face of a metal, it went from 0.8 to 1.9 N/m with the mesh and the thickness.", "The cut breaks 42.5 Ti–Ti (2.97 to 3.20 Å), 18.9 Ti–C (2.11 to 2.17 Å) and 4.7 Ti–Ta (3.08 Å) bonds per nm², for the two new faces together.", "The slab's two sides differ, so its energy and stress are their means, and any pair of numbers is in the order of the terminations.", "The slab is bare and stoichiometric. A learned potential (PET-OMat) chose its cut and starting positions, from which r²SCAN relaxed it, with its middle held. A reconstruction may have been missed, and no other thickness was tried.", "The values leave out spin–orbit coupling."], "structure": {"cell": {"a": 9.733, "b": 4.349, "c": 6.159, "beta": 108.47}, "sites": [["Ti", "2a", 0, 0, 0], ["Ti", "4i", 0.3218, 0, 0.1693], ["Ti", "4i", 0.3289, 0, 0.6536], ["Ta", "2c", 0, 0, 0.5], ["C", "2d", 0, 0.5, 0.5], ["C", "4i", 0.1675, 0, 0.3305], ["C", "4i", 0.1679, 0, 0.8382]], "relaxed_in": "r²SCAN", "starting_structure": "a calculated one from the Alexandria database", "slab": {"atoms": 22, "thickness_A": 11.7, "surface_cell": {"a": 4.35, "b": 5.33, "gamma": 114.1}}}, "values": {"mean_surface_energy_J_per_m2": 2.66, "work_function_eV": [2.76, 3.81], "mean_tensile_surface_stress_averaged_over_directions_N_per_m": 1.0, "outer_atoms_move_out_from_slab_middle_A": [{"Ti": -0.16}, {"Ti": -0.12, "C": -0.05}]}, "ground_state": {"method": "r²SCAN", "program": "dft", "energy_above_hull_meV_per_atom": 26, "magnetic_order": "none"}, "notes_on_the_results": {"notes": ["Another cut of this face gives 2.72 J/m²."]}, "run_times": {"this_property": ["The learned potential PET-OMat, first guess at the structure, which DFT may not use (11 atoms): 13 s on 4 vCPUs (AMD EPYC).", "The learned potential PET-OMat, screening and relaxations of candidate slabs, 3 runs (at most 112 atoms): from 38 s (1 face) to 2.8 min (15 faces) on 16 vCPUs, summing to 4.3 min.", "r²SCAN relaxation in a fixed cell, 4 runs (cell with vacuum): from 36 s (33 atoms, 81 k-points, 5 steps) to 61 s (44 atoms, 36 k-points, 7 steps) on 16 vCPUs, summing to 3.4 min.", "r²SCAN single point, 3 runs: from 67 s (11 atoms, 1,620 k-points) to 3.0 min (11 atoms, 1,560 k-points) on 4 vCPUs, summing to 6.4 min.", "r²SCAN single point, 5 runs: from 14 s (11 atoms, 2,028 k-points) to 50 s (33 atoms, 104 k-points, cell with vacuum) on 16 vCPUs, summing to 2.9 min.", "Together these used 3.2 vCPU-hours.", "These runs were for 4 cuts of its faces together."]}}